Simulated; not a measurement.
{"formula": "GdLuO3", "space_group": "Pnma", "property": "electric field gradients and quadrupole couplings", "method": {"name": "r²SCAN", "program": "dft", "known_error": "In our tests on 74 crystals, none a known magnet or with a U, 83 quadrupole couplings lay typically 10% from the measured ones, but small ones can be far off, and in four salts with nearly degenerate d orbitals Fe's Mössbauer splittings were mostly 1.6 to 3 times too large."}, "notes": ["The gradients are for atoms at rest. Vzz is the tensor's principal value of largest size. A coupling is the size of eQVzz/h, for the isotope's tabulated quadrupole moment Q (Stone, IAEA, INDC(NDS)-0833, 2021). A site's number counts its element's sites in the structure's order.", "Spin–orbit coupling is left out, which can move the gradients at and beside Gd and Lu. In our tests it moved some heavy elements' by next to nothing, and Bi's in Bi₂Se₃ by over half.", "The gradient at Gd is less sure than the known error says: in our tests on three metals, Gd's was 0.4 to 1.6 times the measured one.", "The gradients are those of the magnetic state, whose order, uneven filling of the orbitals or slight distortion can give a site a gradient or an asymmetry that the structure's symmetry forbids. Where it makes a site's atoms differ, the largest is given. An NQR line leaves out the hyperfine field of that order, which would split it.", "The remaining notes are on the crystal's structure and ground state.", "The gap in r²SCAN is typically 20 to 30% too narrow, by our tests.", "r²SCAN can choose the wrong magnetic order, or give one to a crystal that really has none."], "caution": "The crystal's structure or ground state is in some doubt; see the notes after the results.", "structure": {"cell": {"a": 5.905, "b": 8.263, "c": 5.632}, "sites": [["Gd", "4c", 0.0563, 0.25, 0.4805], ["Lu", "4a", 0, 0, 0], ["O", "4c", 0.4319, 0.25, 0.6406], ["O", "8d", 0.191, 0.5742, 0.6874]], "relaxed_in": "r²SCAN", "starting_structure": "a calculated one from the Materials Project"}, "values": {"sites": {"Gd": {"Vzz_1e21_V_per_m2": -21.3, "asymmetry": 0.72, "isotope": "155Gd", "quadrupole_coupling_size_MHz": 654, "highest_NQR_line_MHz": 354}, "Lu": {"Vzz_1e21_V_per_m2": 11.6, "asymmetry": 0.5, "isotope": "175Lu", "quadrupole_coupling_size_MHz": 982, "highest_NQR_line_MHz": 205}, "O1": {"Vzz_1e21_V_per_m2": -0.71, "asymmetry": 0.67, "Vzz_axis": "at 68° to its shortest bond (to Lu)", "isotope": "17O", "quadrupole_coupling_size_MHz": 0.44, "highest_NQR_line_MHz": 0.123}, "O2": {"Vzz_1e21_V_per_m2": 2.57, "asymmetry": 0.23, "Vzz_axis": "at 86° to its shortest bond (to Lu)", "isotope": "17O", "quadrupole_coupling_size_MHz": 1.59, "highest_NQR_line_MHz": 0.472}}}, "ground_state": {"method": "r²SCAN", "program": "dft", "energy_above_hull_meV_per_atom": 46, "magnetic_order": "antiferromagnetic"}, "notes_on_the_results": {"notes": ["By Löwdin's projections, O1's p orbital along the axis of Vzz holds 1.69 electrons, and the two across it 1.65 each on average; O2's p orbital along the axis of Vzz holds 1.64 electrons, and the two across it 1.68 each on average. These counts move charge from anions to cations, so they compare only between sites with like neighbours, and to about 0.03 electron. In our tests an imbalance of under 0.2 electron followed the gradient poorly.", "The remaining notes are on the crystal's structure and ground state.", "Another structure of this formula, one built by analogy with a form of GdErO₃, in space group C2, lies 35 meV per atom below the crystal."]}, "run_times": {"this_property": ["r²SCAN single point with electric field gradients (20 atoms, 150 k-points, spin-polarised): 74 s on 16 vCPUs (AMD EPYC).", "r²SCAN single point (20 atoms, 150 k-points, spin-polarised): 97 s on 16 vCPUs (AMD EPYC).", "Together these used 46 vCPU-minutes."]}}